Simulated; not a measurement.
{"film": "amorphous In–Ga–Zn oxide (In:Ga:Zn = 1:2:1)", "defect": "one added Cl", "series": "Added Cl atoms in amorphous In–Ga–Zn oxide (In:Ga:Zn = 1:2:1), from site to site", "method": "Plane-wave PAW DFT in our DFT code, at the one k-point (¼, ¼, ¼) and at the film's own fixed lattice. r²SCAN found the structures, with the middle of a smooth cutoff at 330 eV in the searches and then at 540 eV. HSE06, DD-PBE0 and HISS are single points at those structures, at 510 eV. DD-PBE0 has 1/ε∞ = 0.287 of exact exchange, by the film's calculated ε∞, and HISS is a double range-separated hybrid. An even number of electrons was relaxed without spin, and then tested for a lower magnetic state in r²SCAN, but not in the hybrids. \"HSE06, relaxed\" is no single point, but has each structure converged again in HSE06. At each charge DFT relaxed starting structures about the site. Where a first round of those gave a form of the wanted sort, with an even number of electrons, a learned potential proposed more. The lowest form of that sort was taken, which needn't be the lowest in the cell. Where hops were searched, it then settled, step by step, into any lower minimum that it reaches with its charge kept, either over less than 0.2 eV or, if that minimum is no hop away, by a way no higher than its lowest hop. The film wasn't annealed about it. Only the ion Cl⁻ was searched, between the film's atoms or in the place of an O that it pushes out. The first starts lay within about 3.5 Å of the chosen O, and were followed wherever they relaxed to. A formation energy has the Fermi level at the same method's conduction edge, counts Cl from ½Cl₂ at rest, and has Kumagai and Oba's correction for a charge's images. The edges are from a 2×2×2 mesh through Γ. Electrons that spread over more than a quarter of the atoms are the band's, and give no value. Atoms' charges and spins, lengths and harmonic wavenumbers are r²SCAN's, the last with all but the defect's own atoms held. A free energy adds the ideal gases, those atoms' modes and an O₂'s spin states, less the chosen O's three modes for each O of the film that those atoms include or replace, and no other change in the film's vibrations or edges. To see whether the glass itself had relaxed, each of r²SCAN's forms was undone and relaxed, which can miss a gain. A form one hop away wasn't, and may include one. It's the end of a hop that was recorded, and others may end lower. In, Ga and Zn count as bonded to O, F or N within 2.65, 2.35 and 2.5 Å, and to Cl within 0.35 more. Two anions are bonded within 2.1 Å, or 2.3 with Cl. A metal's count of O leaves out an added O₂. Its bond to O is broken or made if it passes that length by 0.15 Å on both sides. Coordinates are in Å from the middle of the defect's anions, or from the O that has most of a lone hole, as are a form's distances to the chosen site and to other forms. The film's change leaves out any atom that is added or taken out, with its bonds.", "film's_making": "The film is modelled by 8 cubic, periodic and stoichiometric cells of 171 atoms, with no surface and no hydrogen of their own. A learned potential cooled each from a melt, at 10 K/ps from 1,900 to 700 K, at no pressure. r²SCAN relaxed the cells to zero pressure, though a cube keeps a shear stress of about 1 GPa, and aged them: it put a vacancy (neutral, and +2) or a proton at each O, or a hydride beside each metal atom, relaxed, undid that and relaxed again, and kept any form that was over 0.04 eV lower with no O–O or metal–metal bond. A wider search can still find lower ones. A sputtered or ALD film isn't made so, and its structure may differ.", "known_errors": "At 30 sites of ten such defects in three compositions, r²SCAN's search was repeated with up to twice the starts and other random shakes. Of their 55 forms, 51 kept their energy within 0.05 eV. The other four differed by 0.3 to 0.5 eV (20 to 35% of r²SCAN's mean gap), two each way, so a search can miss a lower form. In cells four times as large, relaxed again in r²SCAN at the lower cutoff and with no new search, 55 formation energies moved by 0.13 eV, and 39 levels by 0.12 (root mean squares; both about 9% of that gap). Those of charged added O, of two holes and of two trapped electrons moved by up to 0.5. At the same structures, 16 r²SCAN levels differed in VASP by 0.04 eV, and 47 formation energies by 0.08 (root mean squares; 3 and 6% of that gap).", "lab_check": "No energy or level of this defect in an amorphous film was compared with a measurement, so those and their trends with composition are unchecked. In crystals, the enthalpies of making ZnCl₂, GaCl₃ and InCl₃ from their metals' oxides and Cl₂, with O₂ given off, were compared with measured ones, at 298 K and with r²SCAN's harmonic modes. HSE06's were 0.06 eV off for each Cl (a root mean square; 25% of these small enthalpies), within our bar of 0.2 eV, r²SCAN's 28%, DD-PBE0's 24% and HISS's 9%. HSE06's changes between metals were off by 12% of the measured changes, within our bar of 50%. None has dispersion, which would lower these open crystals, so errors may cancel there. HSE06's gap of amorphous InGaZnO₄ is 21% under measured ones, and DD-PBE0's and HISS's are 8 to 9% over.", "cell": {"atoms": "In18 Ga36 Zn18 O99", "side_Å": 12.81, "film's_density_g/cm³": 5.66}, "site": "cell 7, site 159, an O that was chosen at random, apart from its cell's others", "cell's_gap_eV": {"r²SCAN": 1.63, "HSE06": 2.77, "DD-PBE0": 3.84, "HISS": 3.74, "HSE06, relaxed": 2.82}, "calculated_static_permittivity_in_the_correction": 12.2, "charges": [{"charge": "−1", "starting_structures": "54", "it_is": "a chloride ion", "its_anions": [{"atom": "Cl", "its_metals_(and_how_many_O_each_has)": "Ga at 2.39 Å (4 O), Zn at 2.43 Å (4 O)", "Bader_charge_e": -0.67}], "from_the_chosen_site_Å": 5.69, "film's_change": {"furthest_move": "In by 1.25 Å", "move_over_0.5_Å": "3 In, 3 Ga and 8 O", "bonds_broken": "2 In–O, 5 Ga–O and 1 Zn–O", "bonds_made": "2 In–O, 3 Ga–O and 2 Zn–O"}, "atoms_within_3.5_Å_xyz": "Cl 0.00 0.00 0.00; Ga 1.01 2.05 0.72; Zn -1.81 -0.06 1.63; O 0.23 2.71 -0.79; Ga 1.22 -2.55 -0.20; O -0.39 -0.54 2.83; Ga -1.29 2.09 -1.59; O 2.63 1.13 0.74; O -0.36 -2.32 -1.83; O -2.05 0.53 -2.14; Ga -0.89 -0.79 -2.79; O -0.16 -2.95 0.90; O -2.65 -1.55 0.69; O 0.72 0.11 -3.07; O 2.40 -1.66 -1.37; O 0.18 2.41 2.31; Zn 3.30 -0.66 0.81", "its_own_atoms'_wavenumbers_cm⁻¹": [264, 218, 167], "formation_energy_eV": {"r²SCAN": -0.75, "HSE06": -0.73, "DD-PBE0": -1.27, "HISS": -1.33, "HSE06, relaxed": -0.78}, "of_which_the_images'_correction_in_r²SCAN_eV": 0.12, "to_add_for_a_free_energy_eV": {"against": "1 bar of Cl₂"}}], "notes": ["At charge −1, this is the form into which it settled while its hops were searched, 0.05 eV under the first search's lowest in r²SCAN.", "At charge −1, the film doesn't go back once the defect is undone, but in r²SCAN stays 0.44 eV over where it began."], "note_on_the_runs": "A run of rough relaxations has up to four, with the time of all and the steps of the longest.", "run_times": ["rough r²SCAN relaxations of a search, in our DFT code, 18 runs (171 to 172 atoms): 101 to 1,875 s each on 4 vCPUs (AMD EPYC, Intel Xeon).", "relaxations with a learned potential, and not DFT (172 atoms): 5 s on one shared H100.", "r²SCAN relaxation and single point, in our DFT code, 4 runs (171 to 172 atoms): 156 to 872 s each on 8 vCPUs (AMD EPYC, AMD EPYC 9755, Intel Xeon).", "single points in HSE06, DD-PBE0, HISS, with the search for lower states, in our DFT code, 2 runs (172 atoms): 40 to 45 s each on one H100.", "HSE06 relaxation and single point, in our DFT code, 2 runs (172 atoms): 24 to 36 s each on one H100.", "r²SCAN force constants by finite differences, in our DFT code, 3 runs (171 to 172 atoms): 185 to 280 s each on 8 vCPUs (AMD EPYC, AMD EPYC 9755).", "the molecule Cl₂ in each method, with its modes, in our DFT code (2 atoms): 184 s on 8 vCPUs (Intel Xeon).", "rough r²SCAN relaxations of a search, in our DFT code (171 atoms): 40 s on 8 vCPUs (AMD EPYC).", "r²SCAN relaxation and single point, in our DFT code (171 atoms): 12 s on one H200.", "single points in HSE06, DD-PBE0, HISS, with the search for lower states, in our DFT code (171 atoms): 53 s on one H200.", "HSE06 relaxation and single point, in our DFT code (171 atoms): 22 s on one H200.", "single points in r²SCAN, HSE06, DD-PBE0, HISS, with the search for lower states, in our DFT code (171 atoms): 122 s on one H200.", "single points in HSE06, with the search for lower states, in our DFT code (171 atoms): 40 s on one H200."]}